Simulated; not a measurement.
{"formula": "Cu2MgSiSeS3", "space_group": "Cm", "property": "spontaneous polarisation and its reversal", "method": {"name": "r²SCAN, with a search for a non-polar structure from which the Berry phase could be followed, at 0 K", "program": "The DFT code, with our own scripts for that search", "known_error": "The error of these figures isn't known, since our tests against measurement counted no such run."}, "notes": ["Of four far references that were found, DFT was given only the one that a learned potential, PET-OMat, chose after relaxing each itself. No value here is the potential's.", "References were sought only in the crystal's primitive cell. An antipolar order that needs a larger cell wasn't tried, and could lie far lower, even below the crystal.", "The search can miss a real ferroelectric, as in our tests it did NaNO₂, which reverses by turning its groups.", "The remaining notes are on the crystal's structure and ground state.", "r²SCAN puts Cu's and Ag's filled d levels too high, so such a compound's gap is typically 0.6 to 1.1 eV too narrow, and can close."], "caution": "Some of these results are doubtful; see the notes after them.", "values": {"spontaneous_polarisation_μC_per_cm2": null, "switching_barrier_upper_bound_meV_per_atom": null, "polar_well_depth_upper_bound_meV_per_atom": null, "ideal_switching_field_upper_bound_MV_per_cm": null}, "structure": {"cell": {"a": 7.73, "b": 7.718, "c": 6.441, "beta": 126.28}, "sites": [["Cu", "4b", 0, 0.236, 0], ["Mg", "2a", 0.4921, 0, 0.4727], ["Si", "2a", 0.9837, 0, 0.4826], ["Se", "2a", 0.3494, 0, 0.746], ["S", "2a", 0.8867, 0, 0.7336], ["S", "4b", 0.3639, 0.2769, 0.234]], "relaxed_in": "r²SCAN", "starting_structure": "a calculated one from the Open Quantum Materials Database"}, "ground_state": {"method": "r²SCAN", "program": "dft", "energy_above_hull_meV_per_atom": 15, "magnetic_order": "none"}, "notes_on_the_results": {"notes": ["This run failed a check, so its figures are only in these notes, as calculated, and aren't given as values. The non-polar structure that was found is so distant that, without a firm path to it, it says little of the polar well.", "No polarisation or barrier is given. The reference is a non-polar structure halfway to the reversed crystal, but it has no gap, or one under 0.15 eV, in r²SCAN (whose gaps are usually too narrow). Each atom is taken straight to a nearby place of its kind in the reversed copy, so routes on which a group turns far, and most on which layers slide, aren't tried.", "Relaxed with its symmetry held, the reference has space group P-1, and came out 507 meV per atom above the crystal.", "With its own axes and origin, it has a = 5.064 Å, b = 5.116 Å, c = 6.945 Å, alpha = 106.44°, beta = 106.29° and gamma = 91.15°, with Cu at 1a (0, 0, 0), Cu at 1e (0.5, 0.5, 0), Mg at 1f (0.5, 0, 0.5), Si at 1g (0, 0.5, 0.5), Se at 1b (0, 0, 0.5), S at 1h (0.5, 0.5, 0.5) and S at 2i (0.1139, 0.6156, 0.8529).", "The reference lies so high that it says little of how firmly the crystal is polar, and no depth is given for the polar well.", "The search found only far references, which take a large shear, or a shift of over 1.2 Å for some atom or 0.56 Å as a root mean square. A real crystal may well not switch by so long a route."]}, "run_times": {"this_property": ["The learned potential PET-OMat, screening of polarisation-switching paths (8 atoms, 4 paths): 23 s on 4 vCPUs (AMD EPYC).", "r²SCAN relaxation, 2 runs (8 atoms): 17 s (72 k-points, 13 steps) and 18 s (240 k-points, 6 steps) on 16 vCPUs (AMD EPYC).", "r²SCAN single point (8 atoms, 630 k-points): 17 s on 16 vCPUs (AMD EPYC).", "Together these used 15 vCPU-minutes."]}}